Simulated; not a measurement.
{"formula": "NaHS3", "space_group": "P2_1", "property": "Bader charges", "method": {"name": "r²SCAN, with Bader's analysis of the density", "program": "our DFT code", "known_error": "In our tests on over 100 crystals, our DFT code's and VASP's mean charges of an element differed by 0.01 e in the median, and by about 0.3 e at most, in perchlorates, where our DFT code's match a calculation with all the electrons."}, "notes": ["Sites are numbered by element in the order of the structure's list, and are given only where an element's atoms differ by 0.05 e or more.", "A Bader charge is not an oxidation state: in a salt it's usually smaller, and in an alloy it also counts how the atoms share the space.", "Our own script averages the atoms' charges, and gives any maximum of the density on a bond between two like atoms of a non-metal or metalloid to those atoms.", "The remaining notes are on the crystal's structure and ground state.", "The gap in r²SCAN is typically 20 to 30% too narrow, by our tests."], "structure": {"cell": {"a": 4.736, "b": 9.595, "c": 4.62, "beta": 110.02}, "sites": [["Na", "2a", 0.2051, 0, 0.1305], ["H", "2a", 0.1452, 0.301, 0.4323], ["S", "2a", 0.0477, 0.7003, 0.5148], ["S", "2a", 0.398, 0.4384, 0.2655], ["S", "2a", 0.4305, 0.7615, 0.8706]], "relaxed_in": "r²SCAN", "starting_structure": "a calculated one from the Alexandria database"}, "values": {"mean_charges_e": {"Na": 0.88, "H": 0.14, "S": -0.34}, "charges_of_unlike_sites_e": {"S1": -0.26, "S2": -0.61, "S3": -0.14}, "mean_basin_volumes_Å3": {"Na": 10.0, "H": 4.5, "S": 28.0}}, "ground_state": {"method": "r²SCAN", "program": "our DFT code", "energy_above_hull_meV_per_atom": 39, "magnetic_order": "none"}, "run_times": {"this_property": ["Our DFT code, r²SCAN single point with Bader charges (10 atoms, 210 k-points): 14 s on 4 vCPUs (Intel Xeon)."]}}